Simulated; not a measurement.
{"formula": "Pd5Cu4Al", "space_group": "P4/mmm", "property": "plasma frequency and Fermi velocity", "method": {"name": "r²SCAN", "program": "The DFT code and BoltzTraP2 26.3.1", "known_error": "In our tests on 28 metals, its plasma frequencies missed the measured ones by 13% in the median and were mostly too high, most of all in the magnets Fe and FeSn, at 1.7 and 2.6 times the measured."}, "notes": ["BoltzTraP2 interpolated the bands from 156 irreducible k-points. The sums over the Fermi surface are at 300 K, without spin–orbit coupling. The plasma frequency is Drude's, unscreened. All electrons are taken to have one mean free path λ, which isn't calculated. Correlations that make electrons heavier are left out."], "values": {"plasma_frequency_eV": 5.12, "rms_fermi_velocity_1e5_m_per_s": 7.5, "resistivity_times_mean_free_path_1e-16_ohm_m2": 14.8, "lowest_plasma_frequency_eV": 4.88, "highest_plasma_frequency_eV": 5.23, "resistivity_times_mean_free_path_along_best_axis_1e-16_ohm_m2": 13.5, "resistivity_times_mean_free_path_along_worst_axis_1e-16_ohm_m2": 18.2}, "structure": {"cell": {"a": 3.014, "c": 14.69}, "sites": [["Pd", "1a", 0, 0, 0], ["Pd", "2g", 0, 0, 0.1994], ["Pd", "2g", 0, 0, 0.4011], ["Cu", "2h", 0.5, 0.5, 0.0991], ["Cu", "2h", 0.5, 0.5, 0.2961], ["Al", "1d", 0.5, 0.5, 0.5]], "relaxed_in": "r²SCAN", "starting_structure": "a calculated one from the Alexandria database"}, "ground_state": {"method": "r²SCAN", "program": "dft", "energy_above_hull_meV_per_atom": 33, "magnetic_order": "none"}, "notes_on_the_results": {"notes": ["The plasma frequency is 5.23 eV in the ab plane and 4.88 along c, with a root mean square of 5.12. On their own k-mesh, these sums have 0.24 states per eV and atom at the Fermi level.", "The resistivity times λ is 13.5 × 10⁻¹⁶ Ω m² in the ab plane and 18.2 along c, with a harmonic mean of 14.8."]}, "run_times": {"this_property": ["r²SCAN single point with band energies (10 atoms, 324 k-points, bands at 70 k-points): 16 s on 4 vCPUs (AMD EPYC).", "r²SCAN single point with band energies, 2 runs (10 atoms, 324 k-points): 15 s (bands at 156 k-points) and 23 s (bands at 320 k-points) on 16 vCPUs (AMD EPYC).", "BoltzTraP2, band interpolation and Boltzmann transport, 2 runs (10 atoms): 8 s (7 bands, 156 irreducible k-points) and 11 s (8 bands, 70 irreducible k-points) on 4 vCPUs (Intel Xeon).", "Together these used 12 vCPU-minutes."]}}